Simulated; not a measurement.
{"formula": "Sr3SnSe4", "space_group": "Pmm2", "property": "refractive index and optical absorption", "method": {"name": "r²SCAN+rVV10 by independent particles, moved to HSE06's gap, without excitons, local fields, phonons or spin–orbit coupling", "program": "dft", "known_error": "In our tests on 54 crystals with direct gaps over 1.2 eV, it missed the refractive index measured below the gap by 3% on average, while Abbe numbers were about a quarter too high, and absorption near the edge was often only half the measured."}, "notes": ["The onsets share the error of HSE06's gap. In our tests on 150 semiconductors to which it gave 1 to 4 eV, HSE06 missed the measured gap by 0.3 eV on average, and was up to about 1 eV too narrow in ionic ones.", "Coordinates of k are in the reciprocal axes of the conventional cell."], "caution": "Some of these results are doubtful; see the notes after them.", "values": {"refractive_index_at_long_wavelengths": 2.75, "electronic_permittivity": 7.59, "refractive_index_at_589_nm": 3.05, "refractive_index_at_589_nm_by_polarisation": {"along a": 3.25, "along b": 2.78, "along c": 3.16}, "birefringence_at_long_wavelengths": 0.372, "birefringence_at_589_nm": 0.467, "abbe_number": null, "onset_of_direct_absorption_at_1_per_μm_eV": 1.11, "onset_above_band_gap_eV": 0.02, "onset_of_direct_absorption_at_10_per_μm_eV": 2.2, "direct_absorption_at_589_nm_per_μm": 8.9, "efficiency_of_an_ideal_solar_cell_0.5_μm_thick_by_direct_absorption_percent": 31.7}, "structure": {"cell": {"a": 4.365, "b": 12.399, "c": 4.412}, "sites": [["Sr", "1a", 0, 0, 0], ["Sr", "2h", 0.5, 0.2528, 0.4968], ["Sn", "1b", 0, 0.5, 0.014], ["Se", "1c", 0.5, 0, 0.4998], ["Se", "1d", 0.5, 0.5, 0.4311], ["Se", "2g", 0, 0.2526, 0.9985]], "relaxed_in": "r²SCAN+rVV10", "starting_structure": "a calculated one from the Open Quantum Materials Database"}, "ground_state": {"method": "r²SCAN+rVV10", "program": "dft", "energy_above_hull_meV_per_atom": 20, "magnetic_order": "none"}, "notes_on_the_results": {"notes": ["Every transition is moved up by 0.20 eV, which makes the least direct gap 1.11 eV, as in HSE06. The band gap in HSE06 is 1.08 eV, and without phonons nothing is absorbed between the two.", "The transition across r²SCAN+rVV10's least direct gap, at the zone-boundary point k = (0, 0, 0.5), is allowed: its Kane energy 2|p|²/m is 2.11 eV, as a mean over polarisations (0.00 along a, 0.00 along b and 6.3 along c).", "Some polarisation reaches 1 per μm at 1.11 eV, and at 2.66 eV all of them do, a spread of 1.55 eV. By axis, it is first reached at 1.13 eV along a, 2.66 eV along b and 1.11 eV along c.", "Up to 8 eV, the mean ε₂, smoothed, has peaks of 6.8 at 2.7 eV, 7.6 at 4.0 eV, 9.4 at 4.6 eV and 6.2 at 7.4 eV.", "Light of 589 nm lies above the direct gap, so the index there is the real part of a complex one, which we haven't tested and which can change fast with the wavelength. The mean index rises by 0.2791 from 656 to 486 nm, for an Abbe number of 7.4, which doesn't count, since the crystal absorbs at or near those wavelengths.", "Sunlight (AM1.5G) offers 44.5 mA/cm² above the band gap of 1.08 eV, of which a film 500 nm thick on a mirror, with no reflection at its front, absorbs 43.5. With only the radiative loss of a perfect absorber with that gap, a film's efficiency would be 31.7%.", "The remaining notes are on the crystal's structure and ground state.", "At its size, the gap in r²SCAN+rVV10 is typically 20 to 40% too narrow, by our tests, and can be under half the real one."]}, "run_times": {"this_property": ["HSE06 single point with band energies (8 atoms, 72 k-points, bands at 3 k-points): 38 s on 16 vCPUs (AMD EPYC).", "r²SCAN+rVV10 single point with independent-particle optics, 2 runs (8 atoms, 128 k-points): 47 s (1 k-point for the optics, 29 empty bands) and 8.9 min (58 empty bands) on 4 vCPUs (AMD EPYC).", "Together these used 49 vCPU-minutes."]}}